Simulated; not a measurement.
{"material": "amorphous Hf₄₀Ta₂₃Te₃₇ oxide", "nominal_atomic_percent": {"Hf": 12.84, "O": 67.9, "Ta": 7.38, "Te": 11.88}, "how_its_cells_were_made": "The learned potential PET-MAD-S 1.6 cooled 6 melts of about 102 atoms (starting temperature 4200 to 4500 K) at 93 to 98 K/ps, with its pressure corrected to DFT's, to 45% of their starting temperature, and then to 300 K in a few ps. VASP, in r²SCAN+rVV10 without spin, then relaxed each glass's atoms and volume at 0 K. Springs kept the hot anions from pairing. So fast a quench leaves more disorder than a real glass has, and the composition may really crystallise or unmix.", "cells": 6, "density": {"method": "The volume that VASP's r²SCAN+rVV10 gave after the learned potential's quench.", "known_error": "It was 4% from the measured density (root mean square) in 45 oxide glasses and dense films.", "g_per_cm3": 7.29}, "thermal_conductivity": {"method": "Calculated by the harmonic theory of Allen and Feldman, in r²SCAN+rVV10 without spin, by our plane-wave PAW DFT code. That relaxed each cell's atoms again at its volume, to 0.003 eV/Å, and found its force constants by perturbation theory, at 500 eV and Γ. They were interpolated to 4×4×4 wavevectors, with the long-ranged forces of the Born charges. A mode's diffusivity sums its couplings to the others by the heat flux, and we gave that sum's delta function a Gaussian's standard deviation of 0.99 to 1.1 meV, which is four spacings of the lower half of the modes. The modes have Bose–Einstein statistics, and the structure is frozen at every temperature. Anharmonicity, the long free paths of sound waves, any electrons' heat and a film's interfaces are left out.", "known_error": "It usually reads low, and it failed its check on films. For about 55 bulk oxide glasses at room temperature, it gave a median 0.8 of the measured value, and 0.65 to 1.1 for eight in ten. About a quarter of those were measured as diffusivities, which we multiplied by our own heat capacities. For 19 oxide and nitride films the median was 0.8 too, but that range was 0.5 to 1.6, and it predicted the changes between one laboratory's films no better than assuming none. In–Zn and In–Ga–Zn oxides read 0.45 to 0.75, and no oxide of Hf or Zr could be checked. Other temperatures are nearly unchecked, and the cold values can be much lower still, as Si₃N₄'s was at 100 K.", "numerical_tests": "In tests on three to fourteen oxide cells each, other k-points, a higher cutoff or HSE06 moved the value at 300 K by under 2%. Twice the atoms moved Al₂O₃'s by 2%, and SiO₂'s by −1 ± 8%. VASP's force constants, with our own sum, agreed within 3% in two cells.", "at_300_k_w_per_m_k": 0.61, "its_standard_error_over_the_cells": 0.02, "by_cell_at_300_k_w_per_m_k": {"1": 0.556, "2": 0.663, "3": 0.592, "4": 0.587, "5": 0.611, "6": 0.649}, "thermal_diffusivity_at_300_k_mm2_per_s": 0.274, "by_temperature_w_per_m_k": {"100 K": 0.32, "150 K": 0.427, "200 K": 0.507, "250 K": 0.566, "300 K": 0.61, "400 K": 0.666, "500 K": 0.699, "600 K": 0.718}}, "minimum_thermal_conductivity": {"method": "Cahill and Pohl's formula, for comparison, with the speeds of sound from Voigt's averages of VASP's r²SCAN+rVV10 elastic constants. For those a learned potential proposed how the ions follow a strain.", "known_error": "For about 75 oxides and nitrides, the value at 300 K was a median 1.0 times the measured one, and 0.7 to 1.6 for eight in ten. Such cells' Young's moduli average about a fifth under the measured ones, so the speeds are probably a tenth low.", "longitudinal_and_transverse_speeds_km_per_s": [3.91, 2.19], "at_300_k_w_per_m_k": 0.74, "at_high_temperature_w_per_m_k": 0.79}, "thermodynamics": {"method": "Our harmonic sums over the same r²SCAN+rVV10 modes of our DFT code, at constant volume.", "known_error": "They weren't checked against measurements. They leave out anharmonicity, expansion, the glass transition and the configurational entropy.", "heat_capacity_j_per_g_k": {"100 K": 0.138, "150 K": 0.199, "200 K": 0.244, "250 K": 0.279, "300 K": 0.305, "400 K": 0.338, "500 K": 0.357, "600 K": 0.369}, "vibrational_entropy_at_300_k_j_per_k_and_mole_of_atoms": 21.6, "zero_point_energy_mev_per_atom": 66.8}, "vibrations": {"method": "Our sums over the same harmonic r²SCAN+rVV10 modes and Allen–Feldman diffusivities of our DFT code, with the cells pooled. A participation ratio is 1 where all atoms share a mode's energy equally.", "known_error": "They weren't checked against measurements. In four cells of various glasses, VASP's wavenumbers agreed within about 5 cm⁻¹ (root mean square). So small a cell describes the lowest band poorly, and overstates a localised mode's participation ratio.", "columns": ["per cent of the modes", "their mean diffusivity in mm²/s", "per cent of the conductivity at 300 K", "their mean participation ratio at Γ", "per cent of the infrared intensity at Γ, by the Born charges of every cell"], "by_wavenumber_per_cm": {"0 to 50": [3.0, 0.594, 8.6, 0.24, 0.2], "50 to 100": [9.5, 0.369, 16.6, 0.26, 1.0], "100 to 150": [9.9, 0.308, 14.1, 0.31, 1.8], "150 to 200": [9.7, 0.255, 11.1, 0.36, 3.1], "200 to 250": [8.6, 0.221, 8.3, 0.36, 5.7], "250 to 300": [7.3, 0.225, 6.8, 0.34, 9.1], "300 to 350": [7.1, 0.245, 6.8, 0.33, 10.8], "350 to 400": [6.4, 0.244, 5.7, 0.28, 8.5], "400 to 450": [6.2, 0.221, 4.7, 0.26, 8.7], "450 to 500": [5.1, 0.222, 3.6, 0.22, 7.0], "500 to 550": [4.1, 0.204, 2.5, 0.18, 7.0], "550 to 600": [3.8, 0.228, 2.3, 0.19, 7.7], "600 to 650": [4.3, 0.233, 2.4, 0.2, 8.7], "650 to 700": [4.2, 0.238, 2.2, 0.21, 8.5], "700 to 750": [2.9, 0.3, 1.7, 0.2, 4.7], "750 to 800": [2.7, 0.294, 1.4, 0.19, 2.9], "800 to 850": [2.4, 0.219, 0.8, 0.13, 2.6], "850 to 900": [1.5, 0.136, 0.3, 0.08, 1.2], "900 to 950": [1.0, 0.063, 0.1, 0.06, 0.7], "950 to 1000": [0.1, 0.002, 0.0, 0.05, 0.0]}}, "dielectric_response": {"method": "Perturbation theory in r²SCAN+rVV10 by our DFT code, on a shifted 2×2×2 mesh, with the ions' part from the harmonic modes at Γ. One soft mode can dominate that part in a cell, so these are medians over every cell.", "known_error": "These weren't themselves checked against measurements. In 356 oxide cells both constants were a median 2% above those of a method in VASP, whose static constant erred by about 25% against measured oxides. That one was 1.6 to 1.8 times too high for five of nine films with much La or Zr, and only 0.4 to 0.6 of the four highest measured constants, those of Nb₂O₅, SrTa₂O₆, LaLuO₃ and a bismuth borate.", "electronic_dielectric_constant": 4.28, "static_dielectric_constant": 18.1, "mean_born_charges_e": {"Hf": 5.16, "O": -2.35, "Ta": 5.98, "Te": 4.21}}, "run_times": ["r²SCAN+rVV10 relaxation, perturbation theory with a field and Allen–Feldman sums in our DFT code, 6 runs (96 to 103 atoms): 681 to 853 s each on 16 vCPUs (AMD EPYC)."]}